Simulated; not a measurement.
{"formula": "LuAlO3", "space_group": "R-3c", "property": "Bader charges", "method": {"name": "r²SCAN, with Bader's analysis of the density", "program": "our DFT code", "known_error": "In our tests on over 100 crystals, our DFT code's and VASP's mean charges of an element differed by 0.01 e in the median, and by about 0.3 e at most, in perchlorates, where our DFT code's match a calculation with all the electrons."}, "notes": ["A Bader charge is not an oxidation state: in a salt it's usually smaller, and in an alloy it also counts how the atoms share the space.", "Our own script averages the atoms' charges, and gives any maximum of the density on a bond between two like atoms of a non-metal or metalloid to those atoms.", "The remaining notes are on the crystal's structure and ground state.", "The gap in r²SCAN is typically 20 to 30% too narrow, by our tests."], "caution": "The crystal's structure or ground state is in some doubt; see the notes after the results.", "values": {"mean_charges_e": {"Lu": 2.21, "Al": 2.6, "O": -1.6}, "mean_basin_volumes_Å3": {"Lu": 11.5, "Al": 3.0, "O": 11.6}}, "structure": {"cell": {"a": 5.225, "c": 12.522}, "sites": [["Lu", "6a", 0, 0, 0.25], ["Al", "6b", 0, 0, 0], ["O", "18e", 0.4168, 0, 0.25]], "relaxed_in": "r²SCAN", "starting_structure": "a calculated one from the Open Quantum Materials Database"}, "ground_state": {"method": "r²SCAN", "program": "our DFT code", "energy_above_hull_meV_per_atom": 63, "magnetic_order": "none"}, "notes_on_the_results": {"notes": ["The remaining notes are on the crystal's structure and ground state.", "Another structure of this formula, one from the Materials Project in space group Pnma, lies 55 meV per atom below the crystal."]}, "run_times": {"this_property": ["Our DFT code, r²SCAN single point with Bader charges (10 atoms, 7×7×7 k-mesh): 9 s on 4 vCPUs (AMD EPYC)."]}}